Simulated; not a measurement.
{"formula": "Y2S3", "space_group": "P2_1/m", "property": "the gap in a hybrid that is tuned to an exact condition in this crystal", "method": {"name": "an optimally tuned hybrid, starting from the crystal as relaxed in r²SCAN", "program": "Our DFT code; Quantum ESPRESSO 7.5 and the patched development version 8.0dev_s227 for the tuning; Wannier90 4.0.3", "run_in": "an optimally tuned hybrid with spin–orbit coupling", "in_general": "It is a PBE-based variant of Wing et al.'s hybrid (arXiv:2012.03278). Exact exchange has a share 1/ε∞ at long range. At short range it is tuned until removing an electron from a valence Wannier function costs its level's depth. Elements beyond Ni bring spin–orbit coupling. On 16 simple solids' measured cells, ours missed measured gaps by 0.13 eV on average, 0.4 at worst, allowing for omitted zero-point motion. Quantum ESPRESSO gives the energies, Wannier90 the function, pydefect the images' term and our DFT code the bands. Our own scripts find the share and the function's level and spread, and take spin–orbit coupling and off-mesh edges from a simpler hybrid.", "caveats": ["With r²SCAN's permittivity in place of a hybrid's, this version's gaps lay 0.1 eV under the published method's on average in 16 solids, and 0.3 eV under at most."]}, "notes": ["The crystal as relaxed in r²SCAN was calculated, with no atom moved, in a hybrid based on PBE whose share of exact exchange changes smoothly with the distance between electrons, from one value to another, and is half-way at 1.3 Å. That distance, set by a range parameter of 0.2 per bohr, is held fixed. Quantum ESPRESSO and Wannier90 tuned the share, and our DFT code gave the bands.", "The share at short range was tuned on a Wannier function of the topmost isolated valence bands (9 per formula unit), the one whose mean level was highest in a first trial. Its centre is at S, and its spread is 2.33 Å²."], "values": {"band_gap_by_the_optimally_tuned_hybrid_in_eV": 2.88, "excess_of_the_least_direct_gap_over_the_band_gap_by_the_optimally_tuned_hybrid_in_eV": 0, "tuned_share_of_exact_exchange_at_short_range_in_%": 30.9, "spread_of_the_Wannier_function_that_it's_tuned_on_in_Å²": 2.33}, "structure": {"cell": {"a": 10.201, "b": 4.033, "c": 17.646, "beta": 98.63}, "sites": [["Y", "2e", 0.013, 0.25, 0.101], ["Y", "2e", 0.3112, 0.25, 0.4798], ["Y", "2e", 0.3126, 0.25, 0.7796], ["Y", "2e", 0.3757, 0.25, 0.0699], ["Y", "2e", 0.6702, 0.25, 0.7185], ["Y", "2e", 0.9513, 0.25, 0.3852], ["S", "2e", 0.1323, 0.25, 0.9687], ["S", "2e", 0.1816, 0.25, 0.3184], ["S", "2e", 0.2306, 0.25, 0.6273], ["S", "2e", 0.4484, 0.25, 0.9248], ["S", "2e", 0.4928, 0.25, 0.2319], ["S", "2e", 0.5491, 0.25, 0.5757], ["S", "2e", 0.7897, 0.25, 0.8687], ["S", "2e", 0.8619, 0.25, 0.2177], ["S", "2e", 0.8844, 0.25, 0.5327]], "relaxed_in": "r²SCAN", "starting_structure": "a measured one from the Crystallography Open Database"}, "notes_on_the_results": {"notes": ["At long range the share is 16.8%, the inverse of the electronic permittivity, which by perturbation theory in r²SCAN is 5.95, the mean of the principal values 5.90, 5.98 and 5.98.", "In exact theory, taking an electron out of the highest filled level costs just that level's depth. A solid's bands are too spread out to show whether a hybrid obeys this, so it is asked of the function. In a cell of 90 atoms, with 0.25 eV added for the hole's periodic images, taking the electron out cost 0.11 eV more than the depth at a share of 27%, and 0.03 eV less than the depth at a share of 32%. A straight line through those gives the tuned share, 30.9%. An error of a tenth in the images' term would move that by 0.9 points.", "Band gap in the tuned hybrid, with spin–orbit coupling: 2.88 eV, direct, at Γ. Without the coupling the band gap is 2.89 eV. The change that the coupling makes was found on a coarser k-mesh."]}, "run_times": {"this_calculation": ["Our DFT code, r²SCAN DFPT permittivity and Born charges with their ground state (30 atoms, 24 k-points, further k-points of its own for the field's response): 72 s on 16 vCPUs (AMD EPYC).", "pydefect, image-charge correction: 3 s on 4 vCPUs (AMD EPYC).", "Our DFT code, PBE0 single point with band energies, 2 runs (30 atoms): 75 s (8 k-points, bands at 2 k-points) and 3.7 min (18 k-points, bands at 3 k-points) on 32 vCPUs (AMD EPYC).", "Our DFT code, range-separated hybrid single point, 2 runs (30 atoms): 52 s (8 k-points) and 3.1 min (18 k-points) on 32 vCPUs (AMD EPYC).", "Our DFT code, r²SCAN+SOC single point with band energies (30 atoms, 8 k-points, with a search for the band edges over many further k-points): 18 s on 16 vCPUs (AMD EPYC).", "Our DFT code, PBE0+SOC single point (30 atoms, 8 k-points): 12 min on 32 vCPUs (AMD EPYC)."]}}